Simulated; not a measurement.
{"formula": "ReBr2Cl2", "space_group": "C2/m", "property": "a calculation that gave no result", "of": {"calculation": "a fit to the energies of spin orders", "settings": {"transition": "Néel"}}, "method": {"name": "a fit to the energies of spin orders, for the crystal as relaxed in r²SCAN+rVV10", "program": "The DFT code for the ground state"}, "notes": ["The remaining notes are on the crystal's structure and ground state.", "The crystal's structure is within 0.1 Å of space group Immm.", "Without a U, the gap in r²SCAN+rVV10 of a compound with moments on an open d shell can be several times too narrow.", "With spin–orbit coupling a gap in r²SCAN+rVV10 is usually too narrow, so it needn't be nearer the real one than the gap without.", "The magnetic orders were compared without spin–orbit coupling, which is strong on Re, and can change which is lowest.", "r²SCAN+rVV10 can choose the wrong magnetic order, or give one to a crystal that really has none."], "structure": {"cell": {"a": 12.187, "b": 6.679, "c": 7.95, "beta": 130.53}, "sites": [["Re", "4g", 0, 0.2045, 0], ["Br", "4i", 0.2227, 0, 0.2207], ["Br", "4i", 0.3163, 0, 0.8179], ["Cl", "8j", 0.001, 0.2334, 0.2898]], "relaxed_in": "r²SCAN+rVV10", "starting_structure": "a calculated one from the Open Quantum Materials Database"}, "ground_state": {"method": "r²SCAN+rVV10", "program": "dft", "energy_above_hull_meV_per_atom": 0, "magnetic_order": "antiferromagnetic"}, "notes_on_the_results": {"notes": ["The calculation in r²SCAN+rVV10 gave no ordering temperature. The couplings were to be fitted to the energies of collinear orders. 15 runs were made, in cells of up to 20 atoms, of which 10 are left out, for moments that changed their sizes or directions. The k-meshes have 24 to 45 points. That leaves too few to fix the couplings, so there are no values. Spins that turn over or change size with their order don't follow a Heisenberg model."]}, "run_times": {"this_calculation": ["r²SCAN+rVV10 single point, 21 runs (20 atoms, 24 k-points, spin-polarised): 8 to 30 s each on 16 vCPUs, summing to 4.5 min.", "r²SCAN+rVV10 single point, 3 runs (10 atoms, 45 k-points, spin-polarised): 15 to 21 s each on 4 vCPUs (Intel Xeon), summing to 51 s.", "Together these used 75 vCPU-minutes."]}}